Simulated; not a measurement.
{"formula": "TmZnAl", "space_group": "P6_3/mmc", "property": "relaxed structure and formation energy", "method": {"name": "r²SCAN", "program": "our DFT code", "known_error": "On compounds of trivalent lanthanides with 4f in the core in our tests, it missed measured volumes by 1.5% and five formation enthalpies by 0.1 eV per atom on average. Its competing phases and elements may have used one too. Put on one zero, their energies agreed within 0.13 meV per atom in nine of ten, but about one magnetic run in fifty ended in another state."}, "notes": ["A learned potential took the relaxation's first steps, and DFT finished it. No distortion of lower symmetry was looked for, except any that an order of spins or orbitals brings, so the crystal may be unstable against one.", "The hull is built from a list of measured and predicted phases of these elements, in the same method. Most of those were relaxed by a learned potential and then loosely by DFT, which in a few left the potential's cell as it was.", "The states at the Fermi level are averaged over about 0.1 eV.", "A real form can lie above another if it is made at high pressure or temperature. DFT can also misrank two forms, as r²SCAN puts rutile above anatase, and hcp Co above bcc.", "Tm is calculated as trivalent, with its 4f electrons held in the core, so their moment and levels are left out. Its PAW file is pslibrary's, regenerated with an added f projector that was set by agreement with VASP.", "Holding 4f in the core leaves false steps in formation energy from one lanthanide to the next. The energy above the hull mostly cancels these steps. A frozen 4f shell overstates the lanthanides' contraction. In our r²SCAN tests against measured cells, insulators' volumes were typically 2% too large with Pr or Nd and 1 to 2% too small with Dy to Tm, against 0.5% too large with Y, La or Lu."], "structure": {"cell": {"a": 4.402, "c": 7.043}, "sites": [["Tm", "2a", 0, 0, 0], ["Zn", "2c", "1/3", "2/3", 0.25], ["Al", "2d", "1/3", "2/3", 0.75]], "relaxed_in": "r²SCAN", "before_relaxation": {"source": "a calculated one from the Materials Project", "space_group": "P6_3/mmc", "cell": {"a": 4.412, "c": 7.008}, "sites": [["Tm", "2a", 0, 0, 0], ["Zn", "2c", "1/3", "2/3", 0.25], ["Al", "2d", "1/3", "2/3", 0.75]]}}, "values": {"formation_energy_eV_per_atom": -0.497, "energy_above_hull_meV_per_atom": 16, "band_gap_eV": 0.0, "states_at_fermi_level_per_eV_per_atom": 0.6, "unenhanced_sommerfeld_coefficient_mJ_per_K2_per_mol_of_atoms": 1.4, "density_g_per_cm3": 7.34, "volume_Å3_per_atom": 19.7, "magnetic_order_without_4f_moments": "none", "dimensions_of_bonding": 3, "is_polar": false, "nearest_neighbours_Å": {"Zn–Al": 2.54, "Tm–Zn": 3.09}, "neighbours": {"Tm": "6 Zn at 3.09 Å, 6 Al at 3.09 Å and 2 Tm at 3.52 Å", "Zn": "3 Al at 2.54 Å and 6 Tm at 3.09 Å", "Al": "3 Zn at 2.54 Å and 6 Tm at 3.09 Å"}, "lowest_mixture_of_other_formulas": [{"formula": "TmAl2", "space_group": "Fd-3m", "share_of_atoms": 0.5, "formation_energy_eV_per_atom": -0.573, "structure_is_from": "the Materials Project"}, {"formula": "TmZn2", "space_group": "Imma", "share_of_atoms": 0.5, "formation_energy_eV_per_atom": -0.455, "structure_is_from": "the Materials Project"}], "energy_above_that_mixture_meV_per_atom": 16}, "notes_on_the_results": {"notes": ["The formation energy is relative to hcp Tm (taken without spin, though weak 5d moments would lower it by about 25 meV per atom), hcp Zn and fcc Al.", "Another structure of this formula, one built by analogy with a form of SmZnAl, in space group C2/m, lies 6 meV per atom below the crystal. That structure has a formation energy of −0.503 eV per atom and 19.6 Å³ per atom, and is listed with 6 atoms in its primitive cell. On its own mesh of k-points, that structure's gap is zero in r²SCAN.", "The relaxed crystal is itself among the listed phases, one from the Materials Project, and the Materials Project or the COD lists a sample in its space group.", "No lower state came from starting with parallel or opposed spins."]}, "run_times": {"relaxation_and_ground_state": ["Our DFT code, r²SCAN single point, 12 runs: from 6 s (6 atoms, 384 k-points, light settings) to 17 s (12 atoms, 192 k-points, spin-polarised, light settings) on 4 vCPUs (AMD EPYC), summing to 2.1 min.", "Our DFT code, r²SCAN single point (12 atoms, 256 k-points, spin-polarised, light settings): 13 s on 16 vCPUs (AMD EPYC).", "Our DFT code, r²SCAN relaxation, 2 runs (6 atoms): 15 s (847 k-points, 4 steps) and 16 s (486 k-points, 6 steps) on 4 vCPUs (AMD EPYC).", "Our DFT code, r²SCAN single point with band energies (6 atoms, 486 k-points, bands at 174 k-points): 15 s on 4 vCPUs (AMD EPYC).", "Together these used 15 vCPU-minutes."]}}